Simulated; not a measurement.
{"formula": "Sc2NiIrIn4", "space_group": "Amm2", "property": "plasma frequency and Fermi velocity", "method": {"name": "r²SCAN", "program": "The DFT code and BoltzTraP2 26.3.1", "known_error": "In our tests on 28 metals, its plasma frequencies missed the measured ones by 13% in the median and were mostly too high, most of all in the magnets Fe and FeSn, at 1.7 and 2.6 times the measured."}, "notes": ["BoltzTraP2 interpolated the bands from 248 irreducible k-points. The sums over the Fermi surface are at 300 K, without spin–orbit coupling. The plasma frequency is Drude's, unscreened. All electrons are taken to have one mean free path λ, which isn't calculated. Correlations that make electrons heavier are left out."], "structure": {"cell": {"a": 7.629, "b": 4.163, "c": 9.93}, "sites": [["Sc", "2a", 0, 0, 0], ["Sc", "2b", 0.5, 0, 0.1432], ["Ni", "2a", 0, 0, 0.2833], ["Ir", "2b", 0.5, 0, 0.8459], ["In", "4c", 0.1925, 0, 0.7078], ["In", "4c", 0.2909, 0, 0.427]], "relaxed_in": "r²SCAN", "starting_structure": "a calculated one from the Open Quantum Materials Database"}, "values": {"plasma_frequency_eV": 3.76, "rms_fermi_velocity_1e5_m_per_s": 4.48, "resistivity_times_mean_free_path_1e-16_ohm_m2": 16.6, "lowest_plasma_frequency_eV": 3.22, "highest_plasma_frequency_eV": 4.4, "resistivity_times_mean_free_path_along_best_axis_1e-16_ohm_m2": 12.9, "resistivity_times_mean_free_path_along_worst_axis_1e-16_ohm_m2": 20.9}, "ground_state": {"method": "r²SCAN", "program": "dft", "energy_above_hull_meV_per_atom": 50, "magnetic_order": "none"}, "notes_on_the_results": {"notes": ["The plasma frequency is 4.40 eV along b, 3.57 along c and 3.22 along a, with a root mean square of 3.76. On their own k-mesh, these sums have 0.53 states per eV and atom at the Fermi level.", "The resistivity times λ is 12.9 × 10⁻¹⁶ Ω m² along b, 18.3 along c and 20.9 along a, with a harmonic mean of 16.6."]}, "run_times": {"this_property": ["r²SCAN single point with band energies (8 atoms, 288 k-points, bands at 90 k-points): 36 s on 4 vCPUs (Intel Xeon).", "r²SCAN single point with band energies, 2 runs (8 atoms, 288 k-points): 17 s (bands at 248 k-points) and 21 s (bands at 320 k-points) on 16 vCPUs (AMD EPYC).", "BoltzTraP2, band interpolation and Boltzmann transport, 2 runs (8 atoms, 5 bands): 3 s (90 irreducible k-points) and 4 s (248 irreducible k-points) on 4 vCPUs (Intel Xeon).", "Together these used 13 vCPU-minutes."]}}